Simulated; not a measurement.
{"series": "A free film of a compound in the phase cubic P-43m (the rhombohedral R3m phase before any strain) with (111) faces, 5 layers of cations thick, at its crystal's own lattice, with 4 × (H2O taken up) on each face of the cell", "what_changes": "the compound", "about": "These values are gathered from the members' own records, and the series may have further members that aren't given here. A pair of members is compared in the methods that have both. The methods disagree on it if two put it in opposite orders, each by more than any stated margin, and it's otherwise too close to tell if one is within that margin. Signs are counted likewise. A percentage is null where the mean size is within the margin. Agreement between methods doesn't show that they're right.", "quantities": [{"quantity": "the film's energy over the compound's usual crystal, against free H2O at 0 K, in meV per cation", "methods_and_checks": ["Single points, in VASP unless another code is named, on r²SCAN+rVV10 structures that the learned potential PET-MAD searched, at 0 K with static nuclei. One-shot HSE06 is HSE06's energy and levels on r²SCAN+rVV10's orbitals, without self-consistency. r²SCAN+rVV10's adsorption energies of water, with no vibrations, against 10 heats measured on oxides' powders: 39% off on average (our mark is 25%), and 10 are too large in size; the changes between them are 59% off (mark 50%), and 26 of 33 go the right way. This missed our marks. r²SCAN+rVV10's adsorption energies of water and ammonia, with no vibrations, against 6 from thermal desorption off single faces of TiO2 and MgO: 24% off on average (our mark is 25%), and 5 are too large in size; the changes between them are 40% off (mark 50%), and 6 of 6 go the right way. This met our marks. r²SCAN+rVV10's surface energies with water, against 7 measured on powders: 62% off on average (our mark is 25%), and 0 are too large in size; the changes between them are 92% off (mark 50%), and 13 of 17 go the right way. This missed our marks. A search with twice the effort, from another seed, found a lower form, by over 0.02 J/m², in 3 of 34 films with an ending or moved ions that keep their phase. The largest gain was 0.09 J/m², or 8% of their mean surface energy. The records give the forms so found, but a film with no such start may have missed as much."], "members": [{"member": "HfO2", "note": "It has left its phase, as it was cut, and its middle fits the polar orthorhombic (Pca2₁) crystal. Some of its molecules are on no cation, and its levels depend on how those are turned, so they aren't compared. Its cut leaves two unlike faces.", "r²SCAN+rVV10": 15.1, "r²SCAN": 21.6, "PBEsol": -2.7, "LDA": -115.3, "one-shot HSE06": 63.0}, {"member": "ZrO2", "note": "It has left its phase, as it was cut, and its middle fits the tetragonal (P4₂/nmc) crystal. Its cut leaves two unlike faces.", "r²SCAN+rVV10": -24.7, "r²SCAN": -14.3, "PBEsol": -19.9, "LDA": -132.3, "one-shot HSE06": 42.9}], "agreement": {"margin": 3.0, "all methods": {"on_each_member's_sign": {"agree": 0, "disagree": 2}, "on_each_pair's_order": {"agree": 1, "disagree": 0}}, "r²SCAN against r²SCAN+rVV10": {"on_each_member's_sign": {"agree": 2, "disagree": 0}, "on_each_pair's_order": {"agree": 1, "disagree": 0}, "mean_difference": 8.45, "mean_absolute_difference_as_percent_of_the_mean_size": 42.5, "mean_absolute_difference_in_changes_between_members_as_percent_of_their_mean_size": 9.8}, "PBEsol against r²SCAN+rVV10": {"on_each_member's_sign": {"agree": 1, "disagree": 0, "too_close_to_tell": 1}, "on_each_pair's_order": {"agree": 1, "disagree": 0}, "mean_difference": -6.5, "mean_absolute_difference_as_percent_of_the_mean_size": 56.8, "mean_absolute_difference_in_changes_between_members_as_percent_of_their_mean_size": 56.8}, "LDA against r²SCAN+rVV10": {"on_each_member's_sign": {"agree": 1, "disagree": 1}, "on_each_pair's_order": {"agree": 1, "disagree": 0}, "mean_difference": -119.0, "mean_absolute_difference_as_percent_of_the_mean_size": 598.0, "mean_absolute_difference_in_changes_between_members_as_percent_of_their_mean_size": 57.3}, "one-shot HSE06 against r²SCAN+rVV10": {"on_each_member's_sign": {"agree": 1, "disagree": 1}, "on_each_pair's_order": {"agree": 1, "disagree": 0}, "mean_difference": 57.8, "mean_absolute_difference_as_percent_of_the_mean_size": 290.2, "mean_absolute_difference_in_changes_between_members_as_percent_of_their_mean_size": 49.5}}}, {"quantity": "the energy of the change from the bare film, against free H2O at 0 K, in eV for each (H2O taken up)", "methods_and_checks": ["Single points, in VASP unless another code is named, on r²SCAN+rVV10 structures that the learned potential PET-MAD searched, at 0 K with static nuclei. One-shot HSE06 is HSE06's energy and levels on r²SCAN+rVV10's orbitals, without self-consistency. r²SCAN+rVV10's adsorption energies of water, with no vibrations, against 10 heats measured on oxides' powders: 39% off on average (our mark is 25%), and 10 are too large in size; the changes between them are 59% off (mark 50%), and 26 of 33 go the right way. This missed our marks. r²SCAN+rVV10's adsorption energies of water and ammonia, with no vibrations, against 6 from thermal desorption off single faces of TiO2 and MgO: 24% off on average (our mark is 25%), and 5 are too large in size; the changes between them are 40% off (mark 50%), and 6 of 6 go the right way. This met our marks. r²SCAN+rVV10's surface energies with water, against 7 measured on powders: 62% off on average (our mark is 25%), and 0 are too large in size; the changes between them are 92% off (mark 50%), and 13 of 17 go the right way. This missed our marks. A search with twice the effort, from another seed, found a lower form, by over 0.02 J/m², in 3 of 34 films with an ending or moved ions that keep their phase. The largest gain was 0.09 J/m², or 8% of their mean surface energy. The records give the forms so found, but a film with no such start may have missed as much."], "members": [{"member": "HfO2", "note": "It has left its phase, as it was cut, and its middle fits the polar orthorhombic (Pca2₁) crystal. Some of its molecules are on no cation, and its levels depend on how those are turned, so they aren't compared. Its cut leaves two unlike faces.", "r²SCAN+rVV10": -1.371, "r²SCAN": -1.243, "PBEsol": -1.211, "LDA": -1.593, "one-shot HSE06": -1.083}, {"member": "ZrO2", "note": "It has left its phase, as it was cut, and its middle fits the tetragonal (P4₂/nmc) crystal. Its cut leaves two unlike faces.", "r²SCAN+rVV10": -1.263, "r²SCAN": -1.135, "PBEsol": -1.098, "LDA": -1.455, "one-shot HSE06": -0.974}], "agreement": {"margin": 0.03, "all methods": {"on_each_member's_sign": {"agree": 2, "disagree": 0}, "on_each_pair's_order": {"agree": 1, "disagree": 0}}, "r²SCAN against r²SCAN+rVV10": {"on_each_member's_sign": {"agree": 2, "disagree": 0}, "on_each_pair's_order": {"agree": 1, "disagree": 0}, "mean_difference": 0.128, "mean_absolute_difference_as_percent_of_the_mean_size": 9.7, "mean_absolute_difference_in_changes_between_members_as_percent_of_their_mean_size": 0.0}, "PBEsol against r²SCAN+rVV10": {"on_each_member's_sign": {"agree": 2, "disagree": 0}, "on_each_pair's_order": {"agree": 1, "disagree": 0}, "mean_difference": 0.162, "mean_absolute_difference_as_percent_of_the_mean_size": 12.3, "mean_absolute_difference_in_changes_between_members_as_percent_of_their_mean_size": 4.6}, "LDA against r²SCAN+rVV10": {"on_each_member's_sign": {"agree": 2, "disagree": 0}, "on_each_pair's_order": {"agree": 1, "disagree": 0}, "mean_difference": -0.207, "mean_absolute_difference_as_percent_of_the_mean_size": 15.7, "mean_absolute_difference_in_changes_between_members_as_percent_of_their_mean_size": 27.8}, "one-shot HSE06 against r²SCAN+rVV10": {"on_each_member's_sign": {"agree": 2, "disagree": 0}, "on_each_pair's_order": {"agree": 1, "disagree": 0}, "mean_difference": 0.288, "mean_absolute_difference_as_percent_of_the_mean_size": 21.9, "mean_absolute_difference_in_changes_between_members_as_percent_of_their_mean_size": 0.9}}}]}